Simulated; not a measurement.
{"formula": "Y4Te3Se2S2", "space_group": "C2/m", "property": "Seebeck coefficient against doping and temperature", "of": {"carriers": "holes"}, "method": {"name": "Boltzmann equation at a constant relaxation time, on HSE06's bands with spin–orbit coupling, as our own script fitted them to its levels and r²SCAN's", "program": "The DFT code and BoltzTraP2 26.3.1", "known_error": "In our only tests with gaps over 1 eV in r²SCAN, on three oxides and TiCoSb, whose gaps reach 2.2 eV, it fell short of all 14 measured coefficients, typically by a third."}, "notes": ["BoltzTraP2 interpolated the bands from 552 k-points that symmetry leaves distinct, and misses further points near the edges by about 1 meV.", "Each mass is that of one parabolic band with as many holes and the same conductivity or Seebeck coefficient.", "The values without an axis are for grains of all orientations side by side. In so low a symmetry the axes are the conductivity's principal ones, which are found anew at each doping and temperature.", "While one sign of carrier conducts, the coefficient depends on how the relaxation time changes with energy, and not on its length. The second set of values has scattering in proportion to the density of states, which in doped crystals missed measurements by more, nearly always falling short, and sometimes had the wrong sign.", "The highest power factor is sought among the dopings of 10¹⁷ to 10²¹ per cm³ that give the coefficient the carriers' own sign, and leave the Fermi level within 0.5 eV of the gap.", "Doping only moves the Fermi level in the static crystal's bands, which is crude at 10²¹ per cm³. Phonon drag and polarons are left out, and whether the crystal can be so doped or so heated isn't calculated.", "The remaining notes are on the crystal's structure and ground state.", "The gap in r²SCAN+rVV10 is typically 20 to 30% too narrow, by our tests."], "values": {"net_doping_per_cm3": [1e+18, 1e+19, 1e+20, 1e+21], "seebeck_coefficient_microvolt_per_K": {"300 K": [650, 452, 260, 93], "600 K": [723, 524, 327, 131], "900 K": [751, 552, 354, 153]}, "seebeck_coefficient_with_scattering_by_density_of_states_microvolt_per_K": {"300 K": [566, 369, 186, 52], "600 K": [672, 473, 278, 100], "900 K": [720, 521, 324, 134]}, "seebeck_coefficient_by_axis_microvolt_per_K": {"best conducting": {"300 K": [624, 427, 235, 99], "600 K": [715, 517, 322, 141], "900 K": [756, 558, 360, 162]}, "second": {"300 K": [670, 472, 278, 99], "600 K": [731, 533, 334, 134], "900 K": [752, 554, 355, 151]}, "third": {"300 K": [671, 473, 280, 79], "600 K": [723, 524, 323, 112], "900 K": [741, 543, 344, 142]}}, "conductivity_over_relaxation_time_1e18_per_ohm_m_s": {"300 K": [0.019, 0.19, 1.9, 15], "600 K": [0.014, 0.14, 1.4, 12], "900 K": [0.011, 0.11, 1.1, 9.4]}, "conductivity_over_relaxation_time_by_axis_1e18_per_ohm_m_s": {"best conducting": {"300 K": [0.026, 0.26, 2.4, 17], "600 K": [0.016, 0.16, 1.6, 14], "900 K": [0.013, 0.13, 1.2, 11]}, "second": {"300 K": [0.017, 0.17, 1.7, 16], "600 K": [0.014, 0.14, 1.4, 12], "900 K": [0.011, 0.11, 1.1, 9.7]}, "third": {"300 K": [0.015, 0.15, 1.5, 13], "600 K": [0.013, 0.12, 1.2, 9.6], "900 K": [0.0093, 0.092, 0.91, 7.3]}}, "fermi_level_below_the_valence_band_top_eV": {"300 K": [-0.13, -0.07, 0.0, 0.09], "600 K": [-0.32, -0.2, -0.08, 0.06], "900 K": [-0.53, -0.35, -0.17, 0.03]}, "conductivity_mass_in_electron_masses": {"300 K": [1.4, 1.5, 1.5, 1.8], "600 K": [2.0, 2.0, 2.0, 2.4], "900 K": [2.6, 2.6, 2.6, 3.0]}, "seebeck_mass_in_electron_masses": {"300 K": [3.4, 3.4, 3.4, 3.3], "600 K": [3.0, 3.0, 2.9, 2.5], "900 K": [2.4, 2.4, 2.4, 2.1]}, "highest_power_factor_over_relaxation_time_1e10_W_per_m_K2_s": {"300 K": 17, "600 K": 24, "900 K": 24}, "doping_at_that_power_factor_per_cm3": {"300 K": 4e+20, "600 K": 5e+20, "900 K": 6e+20}, "seebeck_coefficient_at_that_power_factor_microvolt_per_K": {"300 K": 155, "600 K": 186, "900 K": 194}, "gap_of_these_bands_eV": 1.99}, "structure": {"cell": {"a": 6.864, "b": 13.905, "c": 6.795, "beta": 104.4}, "sites": [["Y", "8j", 0.2355, 0.3406, 0.7526], ["Te", "2a", 0, 0, 0], ["Te", "4i", 0.3761, 0, 0.6346], ["Se", "4h", 0, 0.2037, 0.5], ["S", "4g", 0, 0.2817, 0]], "relaxed_in": "r²SCAN+rVV10", "starting_structure": "a calculated one, made by putting other elements into a structure from the Materials Project or the Crystallography Open Database and relaxing it with the learned potential PET-OMat"}, "ground_state": {"method": "r²SCAN+rVV10", "program": "dft", "energy_above_hull_meV_per_atom": 13, "magnetic_order": "none"}, "notes_on_the_results": {"notes": ["The bands are r²SCAN's, corrected by a fit to HSE06's own levels at 36 k-points. Near the edges the fit misses a point that is left out of it by about 4 meV, on average.", "The bands have a gap of 1.99 eV, against a gap of 1.57 eV in r²SCAN with spin–orbit coupling.", "Within 0.3 eV of their top, the valence bands have maxima at a point near k = (0, 0.43, 0.5) (2 valleys), at the zone-boundary point k = (0.5, 0.5, 0) (2 valleys, 0.06 eV lower), at the zone-boundary point k = (0, 1, 0) (one valley, 0.16 eV lower) and at the zone-boundary point k = (0, 1, 0.5) (one valley, 0.28 eV lower). Here k is in the reciprocal axes of the conventional cell. Valleys with a barrier of under 15 meV between them count as one."]}, "run_times": {"this_property": ["r²SCAN single point, 2 runs (11 atoms): 15 s (36 k-points) and 22 s (135 k-points) on 4 vCPUs (AMD EPYC).", "r²SCAN single point with band energies (11 atoms, 36 k-points, bands at 81 k-points): 11 s on 16 vCPUs (AMD EPYC).", "r²SCAN single point with band energies (11 atoms, 36 k-points, bands at 14 k-points): 12 s on 4 vCPUs (AMD EPYC).", "r²SCAN+SOC single point with band energies, 10 runs (11 atoms, 36 k-points): from 11 s (bands at 6 k-points) to 85 s (bands at 83 k-points) on 16 vCPUs, summing to 6.1 min.", "Gaussian-process model of a hybrid's correction to the bands, 3 runs: 2 s each on 4 vCPUs (AMD EPYC), summing to 6 s.", "HSE06+SOC single point with band energies, 2 runs (11 atoms, 12 k-points, light settings): 1.9 min (bands at 12 k-points) and 2.4 min (bands at 18 k-points) on 16 vCPUs (AMD EPYC).", "BoltzTraP2, band interpolation and Boltzmann transport (11 atoms, 9 bands, 552 irreducible k-points): 4 s on 4 vCPUs (AMD EPYC).", "BoltzTraP2, band interpolation and search for valleys (11 atoms, 9 bands, 552 irreducible k-points): 3 s on 4 vCPUs (AMD EPYC).", "Together these used 2.9 vCPU-hours."]}}